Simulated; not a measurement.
{"formula": "Ti2Pd9In", "space_group": "P4/mmm", "property": "Bader charges", "method": {"name": "r²SCAN, with Bader's analysis of the density", "program": "our DFT code", "known_error": "In our tests on over 100 crystals, our DFT code's and VASP's mean charges of an element differed by 0.01 e in the median, and by about 0.3 e at most, in perchlorates, where our DFT code's match a calculation with all the electrons."}, "notes": ["Sites are numbered by element in the order of the structure's list, and are given only where an element's atoms differ by 0.05 e or more.", "A Bader charge is not an oxidation state: in a salt it's usually smaller, and in an alloy it also counts how the atoms share the space.", "Our own script averages the atoms' charges, and gives any maximum of the density on a bond between two like atoms of a non-metal or metalloid to those atoms.", "Electrons between the atoms, as in an electride, count as an atom's unless the density has a maximum there."], "structure": {"cell": {"a": 3.926, "c": 11.805}, "sites": [["Ti", "2g", 0, 0, 0.3323], ["Pd", "1c", 0.5, 0.5, 0], ["Pd", "2e", 0, 0.5, 0.5], ["Pd", "2h", 0.5, 0.5, 0.3375], ["Pd", "4i", 0, 0.5, 0.1764], ["In", "1a", 0, 0, 0]], "relaxed_in": "r²SCAN", "starting_structure": "a calculated one from the Alexandria database"}, "values": {"mean_charges_e": {"Ti": 1.59, "Pd": -0.44, "In": 0.82}, "charges_of_unlike_sites_e": {"Pd1": -0.34, "Pd2": -0.51, "Pd3": -0.48, "Pd4": -0.42}, "mean_basin_volumes_Å3": {"Ti": 9.6, "Pd": 16.5, "In": 14.7}}, "ground_state": {"method": "r²SCAN", "program": "our DFT code", "energy_above_hull_meV_per_atom": 0, "magnetic_order": "none"}, "run_times": {"this_property": ["Our DFT code, r²SCAN single point with Bader charges (12 atoms, 486 k-points): 69 s on 4 vCPUs (Intel Xeon)."]}}